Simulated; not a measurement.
{"material": "amorphous Ti₀.₇Al₀.₃O₁.₈₅ on Si", "family": "amorphous insulators on silicon, germanium and other cubic channels", "design": {"channel": "Si", "host": "Ti", "guest": "Al", "share": 0.3, "nitrogen": 0}, "what": "one periodic stack of amorphous Ti₀.₇Al₀.₃O₁.₈₅ and Si(001), with two interfaces", "formula": "Al12Ti28O90Si88", "method": "A stack is periodic, with two abrupt interfaces on Si(001), and has no native oxide, interlayer, hydrogen or fixed charge. The insulator has just enough extra anions to take the electrons of the faces' cut bonds. The insulator was melted and quenched between the faces by the learned potential PET-MAD, with every mass set to 25 u, under restraints that keep the channel whole, its back bonds free of anions, the anions apart and the film unpolarised. Then r²SCAN relaxed it for up to about eight steps at one k-point, with the channel's inner planes held, and lined up the two sides by the potentials at their atoms. The insulator's edges are medians over 6 cells of the glass alone, which PET-MAD quenched and r²SCAN relaxed. They are from PBE0 with 1/ε∞ of exact exchange, in one snapshot of PET-MAD's zero-point and 300 K vibrations. The channel's edges are HSE06's at r²SCAN's lattice, with the valence edge raised as spin–orbit coupling raises r²SCAN's. The code is our DFT code, but for the channel's lattice and spin–orbit shift and the glass's ε∞, which are VASP's.", "check_against_measurements": {"summary": "This method failed its check, against internal photoemission from one group on 12 channels and photoemission from seven groups on silicon. Between channels, a change in the insulator's conduction edge over the channel's valence edge was 0.68 eV off (root mean square), where 0.5 was allowed and predicting no change gives 0.70. A change of insulator was 0.69 eV off for electrons, against 0.64, and 0.87 for holes, against 0.92. Without silica, both were about twice as far off as predicting no change. Against internal photoemission, the conduction edges of insulators other than silica lay 0.5 eV too low on silicon, on average, and 0.5 eV too high on germanium. Barriers for holes were 0.7 eV too high on average, and Al₂O₃'s and HfO₂'s on silicon 0.9 to 2.3 eV too high. Nine of the alloy channels weren't compared, SiGe among them. The channel's gap, which the barrier for electrons subtracts, is unchecked, as are the density, the permittivity and the bonds.", "properties": {}}, "caveats": ["The potential feels no long-range field, and it sets where the ions near the interface end up, and so the interface's dipole. Melting eight pairs again in r²SCAN moved their mean barriers by up to 0.7 eV, and the standard errors leave that out.", "A stack has a gap if r²SCAN gives it over 0.3 eV at its one k-point. The others are averaged in, and the mean is unsound if they are the majority.", "By our own rule, a cell is partly crystallised if its cations' strongest Bragg peak is over half a perfect crystal's. Glassy ones have 0.15 to 0.4 of it, and some lie between.", "The hybrid's gaps of these glasses can miss those of real films by about 2 eV either way. Silica's is 9.9 eV against a measured 8.9 (Afanas'ev and Stesmans, 2000)."], "against_photoemission": "This very pair wasn't compared. In the check's TiO₂ on Si, the barrier for holes is 1.13 eV above one group's measured value. This design may miss by another amount.", "this_stack": {"electron_barrier_ev": 0.352, "hole_barrier_ev": 3.823, "r2scan_gap_at_one_k_point_ev": 0.376}, "mean_of_all_stacks": {"electron_barrier_ev": null, "hole_barrier_ev": null, "percent_with_a_gap": 20.0}, "partly_crystallised": false, "strongest_bragg_peak_of_the_cations": 0.233, "mean_atom_of_the_channel_faces": {"bonds_to_insulator_anions": 2.0, "bonds_to_insulator_cations": 0.0, "bonds_along_the_face": 0.0, "share_with_under_four_bonds": 0.0}, "largest_force_left_ev_angstrom": 0.042, "quench_ps": 14.1, "structure_from_learned_potential": {"lattice_angstrom": [[10.88, 0.0, 0.0], [0.0, 10.88, 0.0], [0.0, 0.0, 30.627]], "sites_fractional": [["Si", 0.0163, 0.0263, 0.4411], ["Si", 0.2183, 0.2346, 0.4403], ["Si", 0.017, 0.5268, 0.4392], ["Si", 0.2272, 0.7311, 0.4462], ["Si", 0.513, 0.0252, 0.4463], ["Si", 0.7248, 0.227, 0.4414], ["Si", 0.5208, 0.5162, 0.4494], ["Si", 0.7285, 0.7255, 0.4488], ["Si", 0.1186, 0.3782, 0.3967], ["Si", 0.3714, 0.1278, 0.4003], ["Si", 0.1248, 0.8757, 0.4006], ["Si", 0.3763, 0.6241, 0.4039], ["Si", 0.621, 0.3773, 0.4007], ["Si", 0.8706, 0.1254, 0.3976], ["Si", 0.6203, 0.8726, 0.4047], ["Si", 0.8684, 0.6309, 0.399], ["Si", 0.9958, 0.2502, 0.3538], ["Si", 0.2506, 0.9987, 0.3557], ["Si", 0.9985, 0.7531, 0.3554], ["Si", 0.2538, 0.5014, 0.356], ["Si", 0.4976, 0.2518, 0.3557], ["Si", 0.7458, 0.9938, 0.3564], ["Si", 0.498, 0.7499, 0.3576], ["Si", 0.7491, 0.4986, 0.3556], ["Si", 0.125, 0.125, 0.3108], ["Si", 0.375, 0.375, 0.3108], ["Si", 0.125, 0.625, 0.3108], ["Si", 0.375, 0.875, 0.3108], ["Si", 0.625, 0.125, 0.3108], ["Si", 0.875, 0.375, 0.3108], ["Si", 0.625, 0.625, 0.3108], ["Si", 0.875, 0.875, 0.3108], ["Si", 0.0, 0.0, 0.2664], ["Si", 0.25, 0.25, 0.2664], ["Si", 0.0, 0.5, 0.2664], ["Si", 0.25, 0.75, 0.2664], ["Si", 0.5, 0.0, 0.2664], ["Si", 0.75, 0.25, 0.2664], ["Si", 0.5, 0.5, 0.2664], ["Si", 0.75, 0.75, 0.2664], ["Si", 0.125, 0.375, 0.222], ["Si", 0.375, 0.125, 0.222], ["Si", 0.125, 0.875, 0.222], ["Si", 0.375, 0.625, 0.222], ["Si", 0.625, 0.375, 0.222], ["Si", 0.875, 0.125, 0.222], ["Si", 0.625, 0.875, 0.222], ["Si", 0.875, 0.625, 0.222], ["Si", 0.0, 0.25, 0.1776], ["Si", 0.25, 0.0, 0.1776], ["Si", 0.0, 0.75, 0.1776], ["Si", 0.25, 0.5, 0.1776], ["Si", 0.5, 0.25, 0.1776], ["Si", 0.75, 0.0, 0.1776], ["Si", 0.5, 0.75, 0.1776], ["Si", 0.75, 0.5, 0.1776], ["Si", 0.125, 0.125, 0.1332], ["Si", 0.375, 0.375, 0.1332], ["Si", 0.125, 0.625, 0.1332], ["Si", 0.375, 0.875, 0.1332], ["Si", 0.625, 0.125, 0.1332], ["Si", 0.875, 0.375, 0.1332], ["Si", 0.625, 0.625, 0.1332], ["Si", 0.875, 0.875, 0.1332], ["Si", 0.0023, 0.9988, 0.0887], ["Si", 0.2508, 0.2454, 0.0875], ["Si", 0.0007, 0.5012, 0.0884], ["Si", 0.251, 0.7452, 0.0891], ["Si", 0.5047, 0.9979, 0.088], ["Si", 0.7537, 0.2419, 0.0885], ["Si", 0.4997, 0.501, 0.0896], ["Si", 0.7505, 0.7459, 0.0877], ["Si", 0.123, 0.3733, 0.0445], ["Si", 0.3767, 0.1155, 0.0427], ["Si", 0.1268, 0.8704, 0.0459], ["Si", 0.3739, 0.6204, 0.0437], ["Si", 0.6225, 0.3694, 0.0484], ["Si", 0.8757, 0.1136, 0.042], ["Si", 0.6287, 0.8719, 0.0426], ["Si", 0.8726, 0.6189, 0.0421], ["Si", 0.979, 0.2647, 0.0018], ["Si", 0.2735, 0.9644, 0.0002], ["Si", 0.9858, 0.7649, 0.0016], ["Si", 0.2741, 0.4686, 0.0006], ["Si", 0.4863, 0.2643, 0.0028], ["Si", 0.7747, 0.9665, 0.9948], ["Si", 0.4832, 0.7629, 0.0009], ["Si", 0.7621, 0.4643, 0.0022], ["O", 0.8263, 0.2995, 0.6311], ["O", 0.5031, 0.2522, 0.6901], ["O", 0.4692, 0.4504, 0.4935], ["O", 0.0639, 0.7041, 0.9619], ["Al", 0.3079, 0.4707, 0.8921], ["O", 0.3748, 0.4431, 0.7329], ["O", 0.2619, 0.3012, 0.4849], ["O", 0.2459, 0.9564, 0.5606], ["O", 0.6031, 0.3848, 0.6335], ["O", 0.1534, 0.2746, 0.7948], ["O", 0.6859, 0.3536, 0.878], ["Ti", 0.9037, 0.8699, 0.5261], ["Ti", 0.7298, 0.986, 0.8874], ["O", 0.983, 0.1914, 0.7402], ["Ti", 0.1864, 0.0241, 0.6152], ["O", 0.6702, 0.0861, 0.6285], ["Al", 0.6296, 0.6561, 0.7423], ["Ti", 0.8693, 0.383, 0.5204], ["O", 0.3636, 0.5123, 0.6457], ["Al", 0.2477, 0.2798, 0.8466], ["O", 0.4808, 0.995, 0.6833], ["Ti", 0.8495, 0.1007, 0.7331], ["O", 0.6143, 0.9311, 0.8453], ["O", 0.019, 0.4527, 0.7259], ["Al", 0.8157, 0.4421, 0.9079], ["O", 0.3039, 0.849, 0.7251], ["O", 0.4234, 0.8825, 0.8046], ["O", 0.1224, 0.6247, 0.4534], ["O", 0.5862, 0.5427, 0.7042], ["O", 0.8402, 0.9477, 0.7587], ["O", 0.5164, 0.0693, 0.7689], ["O", 0.211, 0.722, 0.7962], ["O", 0.1192, 0.1291, 0.4545], ["O", 0.0801, 0.4021, 0.6327], ["O", 0.1108, 0.6249, 0.6559], ["O", 0.9566, 0.4863, 0.9359], ["O", 0.5496, 0.2348, 0.9555], ["Ti", 0.0849, 0.5758, 0.9242], ["Ti", 0.4592, 0.0419, 0.8366], ["O", 0.3621, 0.2934, 0.8922], ["O", 0.7753, 0.6981, 0.718], ["Ti", 0.8242, 0.9506, 0.6328], ["O", 0.9073, 0.7979, 0.6445], ["O", 0.3694, 0.9951, 0.8834], ["Al", 0.053, 0.2794, 0.9034], ["O", 0.5496, 0.6959, 0.9595], ["O", 0.4777, 0.4847, 0.9056], ["O", 0.2325, 0.6239, 0.8821], ["O", 0.2669, 0.7807, 0.4933], ["Ti", 0.7885, 0.2551, 0.8422], ["Ti", 0.9878, 0.2752, 0.6106], ["O", 0.78, 0.2819, 0.4864], ["O", 0.2921, 0.1253, 0.7256], ["O", 0.5661, 0.1525, 0.8657], ["O", 0.2461, 0.6815, 0.5822], ["O", 0.8251, 0.0998, 0.8642], ["Ti", 0.8476, 0.7102, 0.8529], ["Ti", 0.0116, 0.3375, 0.7678], ["Al", 0.567, 0.9588, 0.6366], ["Ti", 0.5593, 0.7819, 0.8191], ["Al", 0.7767, 0.7022, 0.6588], ["Ti", 0.6016, 0.2077, 0.7563], ["O", 0.4526, 0.9903, 0.4934], ["O", 0.1493, 0.8939, 0.6464], ["O", 0.0286, 0.7908, 0.7231], ["Al", 0.0579, 0.7755, 0.6656], ["O", 0.7789, 0.4691, 0.5585], ["O", 0.333, 0.4346, 0.8303], ["O", 0.3141, 0.1157, 0.6319], ["Al", 0.2218, 0.1318, 0.7749], ["O", 0.5429, 0.7062, 0.8701], ["O", 0.8472, 0.9545, 0.574], ["O", 0.7237, 0.209, 0.7095], ["O", 0.7382, 0.7318, 0.8014], ["O", 0.2731, 0.4331, 0.5664], ["Al", 0.388, 0.1339, 0.6824], ["Ti", 0.4051, 0.0337, 0.5485], ["Ti", 0.2313, 0.5428, 0.6117], ["O", 0.3789, 0.8633, 0.9855], ["O", 0.7098, 0.4905, 0.9524], ["Ti", 0.1674, 0.8415, 0.7582], ["O", 0.6268, 0.619, 0.4618], ["Ti", 0.4487, 0.9199, 0.7408], ["O", 0.9522, 0.9807, 0.4858], ["O", 0.7948, 0.7757, 0.4927], ["O", 0.9566, 0.4773, 0.484], ["O", 0.1394, 0.8767, 0.8748], ["Ti", 0.4722, 0.4413, 0.683], ["O", 0.0421, 0.2288, 0.9566], ["O", 0.8549, 0.3483, 0.9936], ["O", 0.8835, 0.8649, 0.9844], ["O", 0.6226, 0.1248, 0.456], ["O", 0.9041, 0.3149, 0.8848], ["O", 0.9707, 0.761, 0.8079], ["O", 0.3789, 0.3645, 0.9928], ["O", 0.6878, 0.8566, 0.6492], ["Ti", 0.7375, 0.4862, 0.6159], ["O", 0.8636, 0.5481, 0.6545], ["Ti", 0.3638, 0.352, 0.5271], ["O", 0.7611, 0.5843, 0.881], ["Ti", 0.5269, 0.2887, 0.9001], ["O", 0.0522, 0.1235, 0.6139], ["O", 0.5523, 0.3407, 0.7858], ["Ti", 0.4389, 0.4668, 0.7864], ["O", 0.7183, 0.0067, 0.9476], ["O", 0.1476, 0.9889, 0.7816], ["O", 0.7412, 0.1677, 0.7865], ["O", 0.1434, 0.1609, 0.8766], ["O", 0.8179, 0.8428, 0.8847], ["Al", 0.2019, 0.7964, 0.5449], ["Ti", 0.6764, 0.2373, 0.6526], ["O", 0.9773, 0.2966, 0.5531], ["Ti", 0.5941, 0.601, 0.9133], ["O", 0.8821, 0.3533, 0.8033], ["Ti", 0.138, 0.727, 0.8491], ["O", 0.5319, 0.6121, 0.788], ["O", 0.2376, 0.504, 0.9504], ["O", 0.6761, 0.6331, 0.6199], ["O", 0.8792, 0.0439, 0.6775], ["O", 0.4948, 0.952, 0.5864], ["O", 0.0406, 0.7966, 0.5422], ["O", 0.0002, 0.6435, 0.8742], ["O", 0.4187, 0.2016, 0.5479], ["O", 0.3333, 0.1519, 0.8182], ["Al", 0.012, 0.5036, 0.6724], ["O", 0.1539, 0.3932, 0.8823], ["Ti", 0.8742, 0.7906, 0.76], ["Ti", 0.2096, 0.0131, 0.8969], ["O", 0.2076, 0.0126, 0.956], ["O", 0.5656, 0.8071, 0.743]]}, "structure_after_r2scan": {"lattice_angstrom": [[10.88, 0.0, 0.0], [0.0, 10.88, 0.0], [0.0, 0.0, 30.627]], "sites_fractional": [["Si", 0.0204, 0.0282, 0.4402], ["Si", 0.2209, 0.2356, 0.44], ["Si", 0.0204, 0.5292, 0.438], ["Si", 0.2284, 0.7323, 0.4458], ["Si", 0.5177, 0.025, 0.4443], ["Si", 0.7262, 0.2278, 0.4411], ["Si", 0.5251, 0.518, 0.4485], ["Si", 0.7314, 0.7266, 0.4487], ["Si", 0.1211, 0.3788, 0.3967], ["Si", 0.3737, 0.1288, 0.4004], ["Si", 0.1263, 0.8761, 0.4006], ["Si", 0.3781, 0.6256, 0.4044], ["Si", 0.6236, 0.3782, 0.4006], ["Si", 0.8729, 0.1269, 0.3979], ["Si", 0.6237, 0.8724, 0.4042], ["Si", 0.8704, 0.6324, 0.3989], ["Si", 0.9974, 0.2514, 0.3537], ["Si", 0.2515, 0.9999, 0.3556], ["Si", 0.9998, 0.7542, 0.3551], ["Si", 0.2555, 0.5028, 0.3559], ["Si", 0.4992, 0.2528, 0.3554], ["Si", 0.7478, 0.9952, 0.3561], ["Si", 0.4995, 0.7501, 0.3572], ["Si", 0.7508, 0.4998, 0.3553], ["Si", 0.125, 0.125, 0.3108], ["Si", 0.375, 0.375, 0.3108], ["Si", 0.125, 0.625, 0.3108], ["Si", 0.375, 0.875, 0.3108], ["Si", 0.625, 0.125, 0.3108], ["Si", 0.875, 0.375, 0.3108], ["Si", 0.625, 0.625, 0.3108], ["Si", 0.875, 0.875, 0.3108], ["Si", 0.0, 0.0, 0.2664], ["Si", 0.25, 0.25, 0.2664], ["Si", 0.0, 0.5, 0.2664], ["Si", 0.25, 0.75, 0.2664], ["Si", 0.5, 0.0, 0.2664], ["Si", 0.75, 0.25, 0.2664], ["Si", 0.5, 0.5, 0.2664], ["Si", 0.75, 0.75, 0.2664], ["Si", 0.125, 0.375, 0.222], ["Si", 0.375, 0.125, 0.222], ["Si", 0.125, 0.875, 0.222], ["Si", 0.375, 0.625, 0.222], ["Si", 0.625, 0.375, 0.222], ["Si", 0.875, 0.125, 0.222], ["Si", 0.625, 0.875, 0.222], ["Si", 0.875, 0.625, 0.222], ["Si", 0.0, 0.25, 0.1776], ["Si", 0.25, 0.0, 0.1776], ["Si", 0.0, 0.75, 0.1776], ["Si", 0.25, 0.5, 0.1776], ["Si", 0.5, 0.25, 0.1776], ["Si", 0.75, 0.0, 0.1776], ["Si", 0.5, 0.75, 0.1776], ["Si", 0.75, 0.5, 0.1776], ["Si", 0.125, 0.125, 0.1332], ["Si", 0.375, 0.375, 0.1332], ["Si", 0.125, 0.625, 0.1332], ["Si", 0.375, 0.875, 0.1332], ["Si", 0.625, 0.125, 0.1332], ["Si", 0.875, 0.375, 0.1332], ["Si", 0.625, 0.625, 0.1332], ["Si", 0.875, 0.875, 0.1332], ["Si", 0.0011, 0.0005, 0.0886], ["Si", 0.2508, 0.2467, 0.0873], ["Si", 0.0009, 0.5014, 0.0886], ["Si", 0.2505, 0.7467, 0.0892], ["Si", 0.5039, 0.9993, 0.088], ["Si", 0.7535, 0.2433, 0.0883], ["Si", 0.4996, 0.5015, 0.0898], ["Si", 0.7504, 0.7472, 0.0878], ["Si", 0.1237, 0.3758, 0.044], ["Si", 0.3777, 0.1186, 0.042], ["Si", 0.1276, 0.8739, 0.0459], ["Si", 0.3748, 0.6228, 0.044], ["Si", 0.6238, 0.3727, 0.0479], ["Si", 0.8763, 0.117, 0.041], ["Si", 0.6293, 0.875, 0.0426], ["Si", 0.874, 0.6212, 0.0423], ["Si", 0.9801, 0.2689, 0.0011], ["Si", 0.275, 0.9668, 0.0002], ["Si", 0.9863, 0.7687, 0.0026], ["Si", 0.2758, 0.4729, 0.0009], ["Si", 0.4871, 0.2693, 0.0027], ["Si", 0.7755, 0.9689, 0.995], ["Si", 0.4835, 0.7663, 0.002], ["Si", 0.7645, 0.4685, 0.0023], ["O", 0.8399, 0.3106, 0.6305], ["O", 0.5135, 0.2655, 0.691], ["O", 0.4744, 0.4499, 0.493], ["O", 0.0667, 0.7128, 0.9619], ["Al", 0.3134, 0.4811, 0.8922], ["O", 0.3828, 0.4517, 0.7327], ["O", 0.2612, 0.3054, 0.4851], ["O", 0.2539, 0.9624, 0.5603], ["O", 0.6163, 0.3978, 0.6349], ["O", 0.1597, 0.2881, 0.7944], ["O", 0.6929, 0.3642, 0.8776], ["Ti", 0.906, 0.875, 0.5253], ["Ti", 0.738, 0.994, 0.8867], ["O", 0.9942, 0.1973, 0.741], ["Ti", 0.1979, 0.0351, 0.6142], ["O", 0.6773, 0.0994, 0.6279], ["Al", 0.6452, 0.6698, 0.7455], ["Ti", 0.8704, 0.3868, 0.5189], ["O", 0.3752, 0.5253, 0.6464], ["Al", 0.2538, 0.2916, 0.846], ["O", 0.491, 0.0103, 0.6831], ["Ti", 0.8582, 0.1118, 0.7327], ["O", 0.6213, 0.9449, 0.8445], ["O", 0.0238, 0.4593, 0.7231], ["Al", 0.8216, 0.4525, 0.9077], ["O", 0.3179, 0.8611, 0.724], ["O", 0.4302, 0.8961, 0.804], ["O", 0.1248, 0.6253, 0.4549], ["O", 0.5962, 0.5548, 0.7077], ["O", 0.8493, 0.9589, 0.7587], ["O", 0.5231, 0.0851, 0.7681], ["O", 0.2171, 0.7344, 0.7952], ["O", 0.1236, 0.1293, 0.4554], ["O", 0.0911, 0.4163, 0.63], ["O", 0.12, 0.6371, 0.656], ["O", 0.9625, 0.496, 0.9354], ["O", 0.5529, 0.2432, 0.955], ["Ti", 0.0904, 0.5867, 0.9245], ["Ti", 0.4651, 0.0556, 0.8361], ["O", 0.3672, 0.305, 0.8921], ["O", 0.786, 0.711, 0.7167], ["Ti", 0.8326, 0.9632, 0.6314], ["O", 0.916, 0.811, 0.6439], ["O", 0.3758, 0.0091, 0.883], ["Al", 0.0592, 0.29, 0.9029], ["O", 0.5524, 0.7018, 0.9599], ["O", 0.483, 0.4962, 0.905], ["O", 0.239, 0.6346, 0.8817], ["O", 0.2681, 0.7851, 0.4928], ["Ti", 0.7947, 0.2668, 0.8415], ["Ti", 0.9999, 0.2869, 0.608], ["O", 0.7801, 0.2823, 0.487], ["O", 0.2969, 0.1447, 0.7243], ["O", 0.5705, 0.1666, 0.8646], ["O", 0.2509, 0.6884, 0.5814], ["O", 0.8295, 0.113, 0.8647], ["Ti", 0.8539, 0.7172, 0.851], ["Ti", 0.0184, 0.3481, 0.7663], ["Al", 0.5748, 0.9718, 0.6358], ["Ti", 0.5643, 0.794, 0.8194], ["Al", 0.7848, 0.7158, 0.6576], ["Ti", 0.6093, 0.2235, 0.7553], ["O", 0.4598, 0.9843, 0.4918], ["O", 0.1594, 0.9072, 0.6464], ["O", 0.0397, 0.8054, 0.722], ["Al", 0.0675, 0.7876, 0.6641], ["O", 0.7826, 0.4769, 0.5574], ["O", 0.3415, 0.4453, 0.8297], ["O", 0.3223, 0.1286, 0.632], ["Al", 0.2279, 0.1463, 0.7738], ["O", 0.5532, 0.72, 0.8705], ["O", 0.8505, 0.965, 0.5732], ["O", 0.7349, 0.2242, 0.7093], ["O", 0.7421, 0.7343, 0.7988], ["O", 0.2855, 0.4366, 0.5676], ["Al", 0.3968, 0.1487, 0.6824], ["Ti", 0.414, 0.0344, 0.5456], ["Ti", 0.2424, 0.5494, 0.6107], ["O", 0.379, 0.8649, 0.9851], ["O", 0.7142, 0.4997, 0.952], ["Ti", 0.181, 0.8545, 0.7566], ["O", 0.6309, 0.6195, 0.4627], ["Ti", 0.4618, 0.9329, 0.7403], ["O", 0.955, 0.9843, 0.4855], ["O", 0.7978, 0.778, 0.4931], ["O", 0.9557, 0.4802, 0.4828], ["O", 0.1458, 0.8873, 0.8733], ["Ti", 0.4842, 0.4555, 0.6837], ["O", 0.0439, 0.2359, 0.9554], ["O", 0.8569, 0.3536, 0.9914], ["O", 0.8831, 0.8663, 0.9841], ["O", 0.6246, 0.1257, 0.4564], ["O", 0.9114, 0.3282, 0.883], ["O", 0.975, 0.7649, 0.806], ["O", 0.3793, 0.3684, 0.9915], ["O", 0.6965, 0.8699, 0.6488], ["Ti", 0.7463, 0.5001, 0.6143], ["O", 0.8726, 0.5616, 0.6524], ["Ti", 0.3684, 0.3538, 0.5256], ["O", 0.7683, 0.5944, 0.8808], ["Ti", 0.5321, 0.3002, 0.9001], ["O", 0.0629, 0.1347, 0.6125], ["O", 0.5643, 0.3557, 0.7862], ["Ti", 0.4467, 0.4794, 0.7858], ["O", 0.7212, 0.0083, 0.9466], ["O", 0.1586, 0.0006, 0.7806], ["O", 0.7487, 0.18, 0.7857], ["O", 0.1499, 0.1715, 0.8761], ["O", 0.8279, 0.8531, 0.8812], ["Al", 0.2047, 0.8039, 0.5441], ["Ti", 0.6911, 0.2501, 0.6521], ["O", 0.9854, 0.305, 0.5512], ["Ti", 0.6005, 0.6105, 0.914], ["O", 0.8896, 0.3658, 0.8016], ["Ti", 0.1449, 0.7372, 0.8485], ["O", 0.5325, 0.6276, 0.7883], ["O", 0.2414, 0.5129, 0.9504], ["O", 0.6824, 0.6458, 0.6197], ["O", 0.8866, 0.0585, 0.6768], ["O", 0.5027, 0.9596, 0.586], ["O", 0.0431, 0.8048, 0.5436], ["O", 0.0066, 0.6551, 0.8737], ["O", 0.4235, 0.2016, 0.5453], ["O", 0.3392, 0.165, 0.8173], ["Al", 0.0209, 0.515, 0.67], ["O", 0.1603, 0.4035, 0.8815], ["Ti", 0.8866, 0.8021, 0.7573], ["Ti", 0.2154, 0.0236, 0.8966], ["O", 0.2111, 0.0169, 0.9554], ["O", 0.5782, 0.821, 0.7435]]}, "definitions": "The barrier for holes is the channel's valence edge less the insulator's, and that for electrons is the insulator's conduction edge less the channel's. By our own rule, the glass's valence edge passes over one filled level for every 20 anions, which in oxides usually puts it 0.2 to 0.7 eV under the highest, and with nitrogen can put it further. Its conduction edge passes over up to as many empty levels that are spread over fewer than ten atoms.", "notes_on_the_results": {"why_null": "Most of this design's stacks have no gap, so charge can cross their interfaces and pin the line-up. The mean barriers are left null, as are those of each stack with no gap."}, "run_times": ["r²SCAN and HSE06 on the channel's crystal in our DFT code (8 atoms): 26 s on 16 vCPUs (Intel Xeon).", "melt, quench and vibrations of the glass with PET-MAD, 6 runs (114 atoms): 1,011 to 3,259 s each on 4 vCPUs (AMD EPYC, Intel Xeon).", "r²SCAN relaxation of the glass in our DFT code, 6 runs (114 atoms): 155 to 1,145 s each on 16 vCPUs (AMD EPYC, Intel Xeon).", "levels of the glass in our DFT code, once with HSE06 and twice with dielectric-dependent PBE0, 6 runs (114 atoms): 428 to 789 s each on 16 vCPUs (AMD EPYC, Intel Xeon).", "melt and quench of the insulator on the channel with PET-MAD, 10 runs (218 atoms): 627 to 1,210 s each on 16 vCPUs (AMD EPYC, Intel Xeon).", "r²SCAN relaxation of the stack in our DFT code, 10 runs (218 atoms): 109 to 394 s each on 16 vCPUs (AMD EPYC, Intel Xeon)."]}